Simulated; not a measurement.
{"formula": "MgTi5Pt6", "space_group": "Immm", "property": "electric field gradients and quadrupole couplings", "method": {"name": "r²SCAN", "program": "dft", "known_error": "These runs use the DFT code's usual PAW data, as the ground state did."}, "notes": ["The gradients are for atoms at rest. Vzz is the tensor's principal value of largest size. A coupling is the size of eQVzz/h, for the isotope's tabulated quadrupole moment Q (Stone, IAEA, INDC(NDS)-0833, 2021). A site's number counts its element's sites in the structure's order.", "Spin–orbit coupling is left out, which can move the gradients at and beside Pt. In our tests it moved some heavy elements' by next to nothing, and Bi's in Bi₂Se₃ by over half.", "The gradients are those of the magnetic state, whose order, uneven filling of the orbitals or slight distortion can give a site a gradient or an asymmetry that the structure's symmetry forbids. Where it makes a site's atoms differ, the largest is given. An NQR line leaves out the hyperfine field of that order, which would split it.", "The remaining notes are on the crystal's structure and ground state.", "r²SCAN can give a metal moments that are too large, or that the real one lacks, and can choose the wrong order."], "caution": "Some of these results are doubtful; see the notes after them.", "structure": {"cell": {"a": 4.029, "b": 7.603, "c": 12.079}, "sites": [["Mg", "2a", 0, 0, 0], ["Ti", "2d", 0.5, 0, 0.5], ["Ti", "4i", 0, 0, 0.3364], ["Ti", "4j", 0.5, 0, 0.1739], ["Pt", "4h", 0, 0.2532, 0.5], ["Pt", "8l", 0, 0.2487, 0.1677]], "relaxed_in": "r²SCAN", "starting_structure": "a calculated one from the Alexandria database"}, "values": {"sites": {"Mg": {"Vzz_1e21_V_per_m2": -0.23, "asymmetry": 0.53, "isotope": "25Mg", "quadrupole_coupling_size_MHz": 1.11, "highest_NQR_line_MHz": 0.318}, "Ti1": {"Vzz_1e21_V_per_m2": -0.84, "asymmetry": 0.02, "isotope": "49Ti", "quadrupole_coupling_size_MHz": 5.03, "highest_NQR_line_MHz": 1.08}, "Ti2": {"Vzz_1e21_V_per_m2": 0.48, "asymmetry": 0.2, "isotope": "49Ti", "quadrupole_coupling_size_MHz": 2.85, "highest_NQR_line_MHz": 0.609}, "Ti3": {"Vzz_1e21_V_per_m2": -0.44, "asymmetry": 0.4, "isotope": "49Ti", "quadrupole_coupling_size_MHz": 2.64, "highest_NQR_line_MHz": 0.556}, "Pt1": {"Vzz_1e21_V_per_m2": -2.51, "asymmetry": 0.41, "Vzz_axis": "along c"}, "Pt2": {"Vzz_1e21_V_per_m2": -3.74, "asymmetry": 0.86, "Vzz_axis": "at 75° to its shortest bond (to Ti)"}}}, "ground_state": {"method": "r²SCAN", "program": "dft", "energy_above_hull_meV_per_atom": 42, "magnetic_order": "antiferromagnetic"}, "notes_on_the_results": {"notes": ["By Löwdin's projections in the DFT code, Pt1's d orbitals hold 9.01 electrons, and dxy + dx²−y² − (dxz + dyz)/2 − dz² is +0.05, with z along the axis of Vzz; Pt2's d orbitals hold 8.96 electrons, and dxy + dx²−y² − (dxz + dyz)/2 − dz² is +0.01, with z along the axis of Vzz. These counts move charge from anions to cations, so they compare only between sites with like neighbours, and to about 0.03 electron. A positive imbalance makes Vzz more positive, but uneven p orbitals, which aren't counted, often outweigh it.", "The gradient at Pt1 and Pt2 is what is left of large parts that cancel.", "At Mg, Ti1, Ti2 and Ti3, a coarser mesh of k-points may change the gradient by up to a quarter, or by 0.04 × 10²¹ V/m² where it is small.", "We haven't compared a gradient at Pt1 and Pt2 with measurement, so the known error doesn't cover it.", "Where the asymmetry is near 1, Vzz's sign and axis say little."]}, "run_times": {"this_property": ["r²SCAN single point with electric field gradients (24 atoms, 528 k-points, spin-polarised): 6.5 min on 16 vCPUs (Intel Xeon).", "r²SCAN single point with electric field gradients on a coarser k-mesh as a check (24 atoms, 240 k-points, spin-polarised): 1.8 min on 16 vCPUs (Intel Xeon).", "r²SCAN single point (24 atoms, 270 k-points, spin-polarised): 1.9 min on 16 vCPUs (AMD EPYC).", "Together these used 2.7 vCPU-hours."]}}